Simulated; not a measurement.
{"formula": "LaAuGe3", "space_group": "I4mm", "property": "optical response and colour of a metal", "method": {"name": "r²SCAN", "program": "dft", "known_error": "In our tests on 21 metals, its reflectance near 633 nm missed the measured one by 4 percentage points in the median, but by 19 to 28 in copper, TiN and AuAl₂, and in an earlier test by 38 in VN."}, "notes": ["The spectrum is that of independent particles, without local fields or spin–orbit coupling. The free electrons' damping isn't calculated, but taken as 0.1 eV. The transitions between bands are smeared by 0.1 eV, and their lifetimes, which would smooth peaks and dips, are left out.", "A reflectance is a flat surface's at normal incidence, and the colour is that of its mirror reflection in daylight. They and ε are means over polarisations. The film is free-standing and has that mean ε, and the sunlight is AM1.5G. The sphere is far smaller than the wavelength, and a value for a range is a mean over photon energy.", "r²SCAN puts the filled d bands of Au too high, so any transitions from them begin too low, in a true metal by some tenths of an eV. r²SCAN misplaces the f levels of La, so the transitions from or to them are unreliable.", "The lowest plasmon is taken as the first energy at which ε₁ rises through zero with an ε₂ under 2, or under 5 if that zero is sharp. The strongest peak of energy loss can lie far higher. Over 8 eV ε₁ often grazes zero, so the plasmon can be many eV wide, and another zero could have counted. Its energy hasn't been tested against measurement."], "structure": {"cell": {"a": 4.722, "c": 9.553}, "sites": [["La", "2a", 0, 0, 0], ["Au", "2a", 0, 0, 0.3675], ["Ge", "2a", 0, 0, 0.632], ["Ge", "4b", 0, 0.5, 0.2487]], "relaxed_in": "r²SCAN", "starting_structure": "a calculated one from the Alexandria database"}, "values": {"unscreened_plasma_energy_of_free_electrons_eV": 5.22, "least_unscreened_plasma_energy_over_polarisations_eV": 2.87, "polarisation_of_plasmon_and_onset": "across c", "lowest_plasmon_eV": 13.72, "interband_onset_eV": null, "reflectance_percent": {"450 nm": 64, "550 nm": 65, "633 nm": 67, "650 nm": 67}, "permittivity_at_633_nm": {"ε1": -8.0, "ε2": 35}, "interband_ε2": {"0.5 eV": 38, "0.75 eV": 44, "1 eV": 35, "1.25 eV": 30, "1.5 eV": 36, "2 eV": 33, "3 eV": 16, "5 eV": 6.1}, "plasmonic_quality_−ε1/ε2_at_633_nm": 0.23, "colour_CIELAB": {"L*": 85, "a*": 1, "b*": 1, "C*": 2}, "sunlight_absorbed_by_an_opaque_piece_percent": 35, "daylight_through_a_10_nm_film_percent": 15, "width_of_hyperbolic_range_eV": 0.0, "absorption_of_a_small_sphere_in_water_um2_per_um3": {"400 to 700 nm": 11, "700 to 1350 nm": 3.2}, "mean_interband_ε2_from_800_to_2500_nm": 36}, "ground_state": {"method": "r²SCAN", "program": "dft", "energy_above_hull_meV_per_atom": 102, "magnetic_order": "none"}, "notes_on_the_results": {"notes": ["The free electrons' plasma energy is 5.22 eV (6.1 across c and 2.9 along c). The plasmon is given for light polarised across c, where the crystal conducts best. With the transitions between bands, the lowest plasmon lies at 13.72 eV, where that polarisation's ε₁ rises through zero and ε₂, with the free electrons' part, is 0.72.", "Up to 8 eV, the mean ε₂ of the transitions between bands has a local peak of 38 at 1.8 eV. For light polarised across c, the ε₂ of the transitions between bands is already over 1 at 0.3 eV, the lowest energy that is looked at, so no onset is given. A clear window, in which it stays under 1 just above the plasmon, is looked for only where the plasmon lies under 5 eV.", "At 633 nm, by axis, ε is −17 + 35i across c and 9.1 + 36i along c. Depending on the polarisation, it reflects 71% across c and 60% along c, a contrast of 12 points by the unrounded values.", "The absorption of a small sphere of it in water has no strong, clear peak between 0.5 and 5 eV, but rises to 87 μm² per μm³ by 5 eV. The sphere's plasmon needs ε₁ near −3.5 and a small ε₂.", "From 0.45 eV to 2.46 eV, ε₁ is negative for one polarisation and positive for another, and that is the widest of several such stretches. But to count as hyperbolic it has to be larger in size than ε₂ in both, and no such range is 0.05 eV wide. Within that stretch it comes nearest at 0.65 eV, where ε is −43 + 61i across c and 17 + 24i along c."]}, "run_times": {"this_property": ["r²SCAN single point with independent-particle optics (5 atoms, 600 k-points, 81 bands, k·p interpolation between the k-points): 61 s on 4 vCPUs (AMD EPYC)."]}}